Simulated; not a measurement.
{"formula": "Mg2Al", "space_group": "Cmcm", "property": "plasma frequency and Fermi velocity", "method": {"name": "r²SCAN", "program": "The DFT code and BoltzTraP2 26.3.1", "known_error": "In our tests on 28 metals, its plasma frequencies missed the measured ones by 13% in the median and were mostly too high, most of all in the magnets Fe and FeSn, at 1.7 and 2.6 times the measured."}, "notes": ["BoltzTraP2 interpolated the bands from 736 irreducible k-points. The sums over the Fermi surface are at 300 K, without spin–orbit coupling. The plasma frequency is Drude's, unscreened. All electrons are taken to have one mean free path λ, which isn't calculated. Correlations that make electrons heavier are left out."], "structure": {"cell": {"a": 3.099, "b": 15.744, "c": 4.924}, "sites": [["Mg", "4c", 0, 0.0553, 0.25], ["Mg", "4c", 0, 0.7244, 0.25], ["Al", "4c", 0, 0.3873, 0.25]], "relaxed_in": "r²SCAN", "starting_structure": "a calculated one from the Open Quantum Materials Database"}, "values": {"plasma_frequency_eV": 7.86, "rms_fermi_velocity_1e5_m_per_s": 10.9, "resistivity_times_mean_free_path_1e-16_ohm_m2": 9.25, "lowest_plasma_frequency_eV": 7.53, "highest_plasma_frequency_eV": 8.05, "resistivity_times_mean_free_path_along_best_axis_1e-16_ohm_m2": 8.75, "resistivity_times_mean_free_path_along_worst_axis_1e-16_ohm_m2": 10.0}, "ground_state": {"method": "r²SCAN", "program": "dft", "energy_above_hull_meV_per_atom": 47, "magnetic_order": "none"}, "notes_on_the_results": {"notes": ["The plasma frequency is 8.05 eV along c, 7.99 along a and 7.53 along b, with a root mean square of 7.86. On their own k-mesh, these sums have 0.40 states per eV and atom at the Fermi level.", "The resistivity times λ is 8.75 × 10⁻¹⁶ Ω m² along a, 9.09 along c and 10.0 along b, with a harmonic mean of 9.25.", "The remaining notes are on the crystal's structure and ground state.", "Another structure of this formula, one built by analogy with a form of Mg₂In, in space group P-62m, lies 20 meV per atom below the crystal."]}, "run_times": {"this_property": ["r²SCAN single point with band energies (6 atoms, 360 k-points, bands at 128 k-points): 14 s on 4 vCPUs (Intel Xeon).", "r²SCAN single point with band energies, 4 runs (6 atoms, 360 k-points): from 6 s (bands at 275 k-points) to 8 s (bands at 736 k-points) on 16 vCPUs (Intel Xeon), summing to 27 s.", "BoltzTraP2, band interpolation and Boltzmann transport, 3 runs (6 atoms, 5 bands): from 12 s (275 irreducible k-points) to 14 s (128 irreducible k-points) on 4 vCPUs (AMD EPYC), summing to 39 s.", "Together these used 11 vCPU-minutes."]}}